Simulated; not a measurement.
{"formula": "La6AlSn", "space_group": "P4/mmm", "property": "magnetic moments under pressure", "method": {"name": "r²SCAN, from cells of slightly less and more volume with the shape and atoms relaxed, at 0 K", "program": "dft", "known_error": "In our tests of r²SCAN on three strongly magnetic metals, the net moment's fall with pressure was within 12% of the measured one in two of them, but three times too small in YFe₂, and in 29 crystals whose d ln m/d ln V was 1 or more, another meta-GGA found no magnetic order in half, and typically differed by a factor of two in the rest."}, "notes": ["The values leave out spin–orbit coupling."], "caution": "The crystal's structure or ground state is in some doubt; see the notes after the results.", "values": {"log_moment_slope_with_log_volume": 10.4, "hydrostatic_bulk_modulus_GPa": 41.7}, "structure": {"cell": {"a": 5.025, "c": 10.043}, "sites": [["La", "1a", 0, 0, 0], ["La", "1b", 0, 0, 0.5], ["La", "4i", 0, 0.5, 0.2465], ["Al", "1c", 0.5, 0.5, 0], ["Sn", "1d", 0.5, 0.5, 0.5]], "relaxed_in": "r²SCAN", "starting_structure": "a calculated one from the Alexandria database"}, "ground_state": {"method": "r²SCAN", "program": "dft", "energy_above_hull_meV_per_atom": 19, "magnetic_order": "ferromagnetic", "kind_of_order_is_decided_in_this_method": false}, "notes_on_the_results": {"notes": ["With 2% less and more volume (steps of 0.02 in ln V), and the shape and atoms relaxed, in the same magnetic order, the pressure changes by +0.87 and −0.80 GPa, which is a bulk modulus of 41.7 GPa. Each 1% of volume changes a by 0.34% and c by 0.32%.", "The integral of the spin density's size, which is 0.11 μB per atom, changes by −17.31% when squeezed and by +24.17% when stretched, so d ln m/d ln V is 10.37. The net moment changes by −0.129 and +0.179 μB per formula unit.", "The remaining notes are on the crystal's structure and ground state.", "The magnetic order is undecided, since the lowest states are too close to rank with confidence. DFT often gives a metal weak moments that the real one lacks, so this one's may not be real."]}, "run_times": {"this_property": ["r²SCAN relaxation in a fixed cell, 5 runs (8 atoms, 384 k-points, spin-polarised): from 25 s (1 step) to 53 s (3 steps) on 16 vCPUs (AMD EPYC), summing to 3.3 min."]}}